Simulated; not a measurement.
{"formula": "Sr2PtSn3", "space_group": "Fmmm", "property": "optical response and colour of a metal", "method": {"name": "r²SCAN", "program": "dft", "known_error": "In our tests on 21 metals, its reflectance near 633 nm missed the measured one by 4 percentage points in the median, but by 19 to 28 in copper, TiN and AuAl₂, and in an earlier test by 38 in VN."}, "notes": ["The spectrum is that of independent particles, without local fields or spin–orbit coupling. The free electrons' damping isn't calculated, but taken as 0.1 eV. The transitions between bands are smeared by 0.1 eV, and their lifetimes, which would smooth peaks and dips, are left out.", "A reflectance is a flat surface's at normal incidence, and the colour is that of its mirror reflection in daylight. They and ε are means over polarisations. The film is free-standing and has that mean ε, and the sunlight is AM1.5G. The sphere is far smaller than the wavelength, and a value for a range is a mean over photon energy. The dip is the lowest clear local minimum from 390 to 750 nm, and its place is only rough.", "The lowest plasmon is taken as the first energy at which ε₁ rises through zero with an ε₂ under 2, or under 5 if that zero is sharp. The strongest peak of energy loss can lie far higher. Over 8 eV ε₁ often grazes zero, so the plasmon can be many eV wide, and another zero could have counted. Its energy hasn't been tested against measurement."], "structure": {"cell": {"a": 9.388, "b": 9.448, "c": 16.224}, "sites": [["Sr", "8f", 0.25, 0.25, 0.25], ["Sr", "8h", 0, 0.2443, 0], ["Pt", "8i", 0, 0, 0.1658], ["Sn", "8i", 0, 0, 0.3255], ["Sn", "16n", 0.241, 0, 0.087]], "relaxed_in": "r²SCAN", "starting_structure": "a guess, made by putting other elements into a known structure and scaling its cell"}, "values": {"unscreened_plasma_energy_of_free_electrons_eV": 2.98, "least_unscreened_plasma_energy_over_polarisations_eV": 2.2, "polarisation_of_plasmon_and_onset": "along c", "lowest_plasmon_eV": 11.75, "interband_onset_eV": null, "reflectance_percent": {"450 nm": 42, "550 nm": 46, "633 nm": 48, "650 nm": 48}, "permittivity_at_633_nm": {"ε1": 1.4, "ε2": 20}, "dip_in_reflectance": {"wavelength_nm": 420, "reflectance_percent": 42}, "interband_ε2": {"0.5 eV": 31, "0.75 eV": 23, "1 eV": 18, "1.25 eV": 12, "1.5 eV": 12, "2 eV": 19, "3 eV": 12, "5 eV": 5.0}, "colour_CIELAB": {"L*": 74, "a*": 2, "b*": 4, "C*": 5}, "sunlight_absorbed_by_an_opaque_piece_percent": 54, "daylight_through_a_10_nm_film_percent": 32, "width_of_hyperbolic_range_eV": 0.0, "absorption_of_a_small_sphere_in_water_um2_per_um3": {"400 to 700 nm": 15, "700 to 1350 nm": 6.5}, "mean_interband_ε2_from_800_to_2500_nm": 18}, "ground_state": {"method": "r²SCAN", "program": "dft", "energy_above_hull_meV_per_atom": 53, "magnetic_order": "none"}, "notes_on_the_results": {"notes": ["The free electrons' plasma energy is 2.98 eV (3.2 along a, 2.2 along b and 3.4 along c). The plasmon is given for light polarised along c, where the crystal conducts best. That polarisation's ε₁ first rises through zero at 1.21 eV, but with an ε₂ of 17 that is too damped to count as a plasmon. The lowest zero that is sharp, or has little loss, is the plasmon at 11.75 eV.", "Up to 8 eV, the mean ε₂ of the transitions between bands has a local peak of 21 at 1.9 eV. For light polarised along c, the ε₂ of the transitions between bands is already over 1 at 0.3 eV, the lowest energy that is looked at, so no onset is given. A clear window, in which it stays under 1 just above the plasmon, is looked for only where the plasmon lies under 5 eV.", "At 633 nm, by axis, ε is −1.7 + 27i along a, 6.5 + 5.7i along b and −0.79 + 27i along c. Depending on the polarisation, it reflects 59% along a, 27% along b and 59% along c, a contrast of 32 points.", "Between 0.5 and 5 eV, a small sphere of it in water absorbs with its most prominent peak at 1.32 eV, where its cross-section for each volume is 7.4 μm² per μm³ and ε is 1.6 + 16i for the polarisation that absorbs most. By 5 eV that cross-section has risen further, to 88. The sphere's plasmon needs ε₁ near −3.5 and a small ε₂.", "From 1.93 eV to 6.56 eV, ε₁ is negative for one polarisation and positive for another, and that is the widest of several such stretches. But to count as hyperbolic it has to be larger in size than ε₂ in both, and no such range is 0.05 eV wide. Within that stretch it comes nearest at 5.46 eV, where ε is −2.3 + 4.5i along a, 2.8 + 5.5i along b and −2.0 + 4.3i along c."]}, "run_times": {"this_property": ["r²SCAN single point with independent-particle optics (12 atoms, 192 k-points, 48-point k-mesh for the optics, 208 bands, k·p interpolation between the k-points): 3.3 min on 4 vCPUs (Intel Xeon)."]}}